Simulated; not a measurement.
{"material": "amorphous Hf₅₃Ta₂₅Si₂₂ oxide", "family": "amorphous high-κ oxides", "design": {"base": "Hf", "second": "Si", "second_percent": 22, "third": "Ta", "third_percent": 25, "fourth": null, "fourth_percent": 0, "nitrogen": 0}, "nominal_atomic_percent": {"Hf": 16.96, "O": 68.0, "Si": 7.04, "Ta": 8.0}, "method": "The learned potential PET-MAD-S 1.6 cooled 6 melts of about 100 atoms (starting temperature 4300 to 4500 K) at 94 to 99 K/ps, with its pressure corrected to DFT's, to 45% of their starting temperature, and then to 300 K in a few ps. r²SCAN+rVV10 then relaxed each glass's atoms and volume at 0 K. Springs kept the hot anions from pairing. So fast a quench leaves more disorder than a real glass has, and the composition may really crystallise or unmix. VASP then calculated the cells in r²SCAN+rVV10 at one k-point, without spin. A learned potential proposes how the ions follow a strain or a field, and directions in which it slides are pinned. That can leave one cell's modulus a fifth too high. The moduli are Voigt's averages, an upper bound. Neighbours are counted within 1.32 times the cation's usual distance to its three nearest anions, and their means are over the cations. The mean bond length averages each kind of bond's median. The formation energy is from the elements' crystals and molecules, with no correction. The electrons' responses are plain r²SCAN's. The spectrum is of independent electrons on a finer mesh, with the empty bands raised by HSE06's shift. Tauc's line is fitted where α is 30,000 to 200,000 per cm, and no gap is given where it ends well below the cells' lowest transitions. The index is at 633 nm, from ε∞ in a finite field, with that spectrum's dispersion.", "check_against_measurements": {"summary": "Against measurements on dense films and bulk glasses of oxides and oxynitrides, this method's mean error, and its root-mean-square error in a change, were: density 1% low and 5% (45 cases); Young's modulus 18% low and 21% (29 cases); index 1% high and 3% (34 cases); dielectric constant κ 3% low and 37% (76 cases); Tauc gap 13% low and 23% (31 cases, and 1 with no value). Over amorphous materials of all sorts, they were 1% high and 2% for 50 bond lengths, and 1% high and 13% for 53 coordination numbers. No formation energy or thermal conductivity was compared.", "properties": {"density": {"bar": "met", "least_change_taken_as_resolved": "12%"}, "Young's modulus": {"bar": "missed, with an error in a change of 21% (23% among films), against a bar of 11% and 64% for predicting no change", "least_change_taken_as_resolved": "26%"}, "refractive index": {"bar": "missed, with an error in a change of 4.1% among films, against a bar of 3.5% and 19% for predicting no change", "least_change_taken_as_resolved": "7%"}, "dielectric constant κ": {"bar": "missed, with an error in a change of 37% (45% among films), against a bar of 15% and 90% for predicting no change", "least_change_taken_as_resolved": "57%"}, "Tauc gap": {"bar": "missed, with an error in a change of 23%, against a bar of 9% and 39% for predicting no change", "least_change_taken_as_resolved": "26%"}, "mean bond length": {"bar": "missed, with an error in a change of 2.7% among films, against a bar of 2% and 22% for predicting no change", "least_change_taken_as_resolved": "4%"}, "mean coordination number": {"bar": "missed, with an error in a change of 13% (15% among films), against a bar of 10% and 69% for predicting no change", "least_change_taken_as_resolved": "17%"}}}, "density_g_per_cm3": {"mean": 7.293, "standard_error": 0.107, "cells": 6}, "youngs_modulus_gpa": {"mean": 107.979, "standard_error": 3.535, "cells": 6}, "refractive_index": {"mean": 1.963, "standard_error": 0.014, "cells": 4}, "static_dielectric_constant": {"mean": 13.97, "standard_error": 0.682, "cells": 4}, "tauc_gap_ev": {"mean": 5.15, "standard_error": 0.109, "cells": 4}, "mean_coordination": {"mean": 5.646, "standard_error": 0.04, "cells": 6}, "mean_bond_length_angstrom": {"mean": 1.994, "standard_error": 0.004, "cells": 6}, "formation_energy_ev_per_atom": {"mean": -3.346, "standard_error": 0.008, "cells": 6}, "neighbours": {"Hf": {"O": {"number": 6.373, "median_distance_angstrom": 2.105}}, "O": {"Hf": {"number": 1.593, "median_distance_angstrom": 2.105}, "Si": {"number": 0.414, "median_distance_angstrom": 1.632}, "Ta": {"number": 0.65, "median_distance_angstrom": 1.951}}, "Si": {"O": {"number": 4.024, "median_distance_angstrom": 1.632}}, "Ta": {"O": {"number": 5.521, "median_distance_angstrom": 1.951}}}, "spectrum": {"note": "Near and below the gap it includes the defect states that so fast a quench leaves.", "photon_energy_ev": [4.1, 4.6, 5.1, 5.6, 6.1, 6.6, 7.1, 7.6, 8.1], "epsilon_2": [0.0, 0.001, 0.044, 0.277, 1.084, 2.208, 3.164, 3.789, 4.204]}, "notes_on_the_results": {"remarks": ["HSE06's highest filled and lowest empty levels at Γ, which may be a defect's, lie 4.81, 5.23, 4.80, 4.77 eV apart in the cells. It puts the six levels on each side of the gap 1.11 eV further apart, on average, than r²SCAN does.", "Tauc's line is fitted to the cells' mean r²SCAN spectrum of independent electrons, raised by that much, where α is 30,000 to 200,000 cm⁻¹. α first reaches 10,000 cm⁻¹ at 5.30 eV and 100,000 cm⁻¹ at 6.00 eV.", "The cells' own indices are 1.938, 1.967, 1.999, 1.945, and those cells' mean density is 7.379 g/cm³."]}, "run_times": ["melt and quench on the learned potential PET-MAD-S 1.6, 6 runs (100 atoms): 3,457 to 8,215 s each on 4 vCPUs (AMD EPYC, Intel Xeon).", "r²SCAN+rVV10 relaxation in VASP, 6 runs (100 atoms): 339 to 1,239 s each on 16 vCPUs (AMD EPYC, Intel Xeon).", "r²SCAN response to a field in VASP, 4 runs (100 atoms): 1,122 to 2,205 s each on 16 vCPUs (AMD EPYC, Intel Xeon).", "r²SCAN+rVV10 force constants in VASP, 4 runs (100 atoms): 500 to 750 s each on 16 vCPUs (AMD EPYC, Intel Xeon).", "r²SCAN+rVV10 elastic constants in VASP, 6 runs (100 atoms): 947 to 1,450 s each on 16 vCPUs (AMD EPYC, Intel Xeon).", "HSE06 levels in VASP, 4 runs (100 atoms): 115 to 395 s each on 16 vCPUs (AMD EPYC, Intel Xeon).", "r²SCAN optical spectrum in VASP, 4 runs (100 atoms): 508 to 779 s each on 16 vCPUs (AMD EPYC)."]}